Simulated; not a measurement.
{"formula": "Sc2Pd4GaSi", "space_group": "Amm2", "property": "relaxed structure and formation energy", "method": {"name": "r²SCAN", "program": "dft", "known_error": "On alloys and other crystals with few anions or none in our tests, it missed measured formation enthalpies by 0.05 eV per atom and volumes by 1.5% on average. Its competing phases and elements may have used any of our builds. Put on one zero, their energies agreed within 0.13 meV per atom in nine of ten, but about one magnetic run in fifty ended in another state."}, "notes": ["A learned potential took the relaxation's first steps, and DFT finished it. No distortion of lower symmetry was looked for, except any that an order of spins or orbitals brings, so the crystal may be unstable against one.", "The hull is built from a list of measured and predicted phases of these elements, in the same method. Most of those were relaxed by a learned potential and then loosely by DFT, which in a few left the potential's cell as it was.", "In our tests the cohesive energies of 22 transition metals missed by 0.4 eV per atom on average, and a compound carries its elements' errors in proportion.", "The states at the Fermi level are averaged over about 0.1 eV.", "A label such as Sc1 counts that element's sites, in the structure's order.", "Our list of phases has no other structure of this formula, so none was compared."], "structure": {"cell": {"a": 7.218, "b": 3.518, "c": 10.186}, "sites": [["Sc", "2a", 0, 0, 0], ["Sc", "2b", 0.5, 0, 0.0825], ["Pd", "4c", 0.2063, 0, 0.6742], ["Pd", "4c", 0.3064, 0, 0.4018], ["Ga", "2a", 0, 0, 0.2794], ["Si", "2b", 0.5, 0, 0.8025]], "relaxed_in": "r²SCAN", "before_relaxation": {"source": "a calculated one from the Open Quantum Materials Database", "space_group": "Amm2", "cell": {"a": 7.261, "b": 3.556, "c": 10.237}, "sites": [["Sc", "2a", 0, 0, 0], ["Sc", "2b", 0.5, 0, 0.085], ["Pd", "4c", 0.2073, 0, 0.6749], ["Pd", "4c", 0.3056, 0, 0.4043], ["Ga", "2a", 0, 0, 0.2798], ["Si", "2b", 0.5, 0, 0.8047]]}}, "values": {"formation_energy_eV_per_atom": -0.907, "energy_above_hull_meV_per_atom": 11, "cohesive_energy_eV_per_atom": 4.9, "band_gap_eV": 0.0, "states_at_fermi_level_per_eV_per_atom": 0.32, "unenhanced_sommerfeld_coefficient_mJ_per_K2_per_mol_of_atoms": 0.76, "density_g_per_cm3": 7.88, "volume_Å3_per_atom": 16.17, "magnetic_order": "none", "dimensions_of_bonding": 3, "is_polar": true, "nearest_neighbours_Å": {"Pd–Si": 2.46, "Pd–Ga": 2.54, "Sc–Ga": 2.85, "Sc–Si": 2.85}, "neighbours": {"Sc1": "3 Ga at 2.85 Å, 8 Pd (4 at 2.91 and 4 at 3.00 Å) and 2 Sc at 3.52 Å", "Sc2": "3 Si at 2.85 Å, 8 Pd (4 at 2.90 and 4 at 2.91 Å) and 2 Sc at 3.52 Å", "Pd1": "1 Si at 2.49 Å, 2 Ga at 2.54 Å, 4 Pd (1 at 2.87, 1 at 2.98 and 2 at 3.00 Å) and 4 Sc at 2.91 Å", "Pd2": "2 Si at 2.46 Å, 1 Ga at 2.54 Å, 4 Pd (1 at 2.80, 1 at 2.87 and 2 at 3.00 Å) and 4 Sc (2 at 2.90 and 2 at 3.00 Å)", "Ga": "6 Pd at 2.54 Å and 3 Sc at 2.85 Å", "Si": "6 Pd (4 at 2.46 and 2 at 2.49 Å) and 3 Sc at 2.85 Å"}, "shortest_distances_of_other_pairs_Å": {"Ga–Ga": 3.52, "Si–Si": 3.52}, "lowest_mixture_of_other_formulas": [{"formula": "ScPd2Ga", "space_group": "Fm-3m", "share_of_atoms": 0.5, "formation_energy_eV_per_atom": -0.882, "structure_is_from": "the Materials Project"}, {"formula": "ScPd2Si", "space_group": "Pnma", "share_of_atoms": 0.5, "formation_energy_eV_per_atom": -0.954, "structure_is_by_analogy": true}], "energy_above_that_mixture_meV_per_atom": 11}, "notes_on_the_results": {"notes": ["The formation energy is relative to hcp Sc (ferromagnetic in r²SCAN, unlike the real metal; the moments lower that metal by about 40 meV per Sc atom), fcc Pd (ferromagnetic in r²SCAN, unlike the real metal; the moments lower that metal by about 10 meV per Pd atom), α-Ga and diamond Si.", "No lower state came from starting with parallel or opposed spins."]}, "run_times": {"relaxation_and_ground_state": ["The learned potential PET-MAD, first guess at the structure, which DFT may not use (8 atoms): 17 s on 4 vCPUs (AMD EPYC).", "r²SCAN single point, 8 runs (8 atoms): from 9 s (300 k-points, light settings) to 32 s (750 k-points) on 4 vCPUs (AMD EPYC), summing to 2.4 min.", "r²SCAN single point, 4 runs (16 atoms, spin-polarised, light settings): from 12 s (120 k-points) to 22 s (150 k-points) on 16 vCPUs (AMD EPYC), summing to 69 s.", "r²SCAN relaxation, 2 runs (8 atoms): 12 s (288 k-points, 6 steps) and 16 s (750 k-points, 5 steps) on 16 vCPUs (AMD EPYC).", "r²SCAN single point with band energies (8 atoms, 400 k-points, bands at 301 k-points): 20 s on 16 vCPUs (AMD EPYC).", "Together these used 42 vCPU-minutes."]}}